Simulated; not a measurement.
{"series": "Monolayers with Ba as an adatom", "what_changes": "the host", "about": "These values are gathered from the members' own records, and the series may have further members that aren't given here. A pair of members is compared in the methods that have both. The methods disagree on it if two put it in opposite orders, each by more than any stated margin, and it's otherwise too close to tell if one is within that margin. Signs are counted likewise. A percentage is null where the mean size is within the margin. Agreement between methods doesn't show that they're right.", "quantities": [{"quantity": "the neutral defect's formation energy, with every element from its own phase, in eV", "methods_and_checks": ["Plane-wave DFT, of single defects or pairs in free-standing monolayers, in cells of 72 to 252 sites at Γ, with no spin–orbit coupling. Each charge's lowest shape and spin was searched for, and charged cells are corrected to a lone defect. HSE06, r²SCAN+rVV10 and rev-vdW-DF2 are relaxed on their own lattices. The screened hybrid, whose exact exchange follows the sheet's screening, is a single point on HSE06's structure. X_Y is X on a site of Y, v a vacancy, ad an adatom and i an interstitial. The levels missed their lab check, by about 15% of the gap against 12 that were measured on substrates, and ordered those no better than chance. HSE06's type of doping was right in 24 of 26 cases. No formation energy was checked against a measurement."], "members": [{"member": "Ba_ad in MoS₂", "note": "The defect overlaps its images, so this value depends on the cell's size. In r²SCAN+rVV10 it moves by +0.30 eV from Γ to the zone's boundary. In r²SCAN+rVV10 and r²SCAN+rVV10 in the large cell a carrier spreads over the cell, unlike in HSE06. At the charge 0, r²SCAN+rVV10 has another shape or spin than HSE06, and rev-vdW-DF2 starts from that.", "HSE06": -0.23, "r²SCAN+rVV10": -0.49, "rev-vdW-DF2": -0.19}, {"member": "Ba_ad in WS₂", "note": "The defect overlaps its images, so this value depends on the cell's size. In r²SCAN+rVV10 it moves by +0.18 eV from Γ to the zone's boundary. In r²SCAN+rVV10 a carrier spreads over the cell, unlike in HSE06. At the charge 0, r²SCAN+rVV10 has another shape or spin than HSE06, and rev-vdW-DF2 starts from that.", "HSE06": 0.66, "r²SCAN+rVV10": 0.29, "rev-vdW-DF2": 0.36}, {"member": "Ba_ad in WSe₂", "HSE06": 0.89, "r²SCAN+rVV10": 0.56, "rev-vdW-DF2": 0.66}, {"member": "Ba_ad in MoSe₂", "HSE06": 0.12, "r²SCAN+rVV10": -0.04, "rev-vdW-DF2": 0.31}, {"member": "Ba_ad in MoTe₂", "HSE06": 0.0, "r²SCAN+rVV10": -0.01, "rev-vdW-DF2": 0.28}, {"member": "Ba_ad in h-BN", "note": "At the charge 0, r²SCAN+rVV10 has another shape or spin than HSE06, and rev-vdW-DF2 starts from that.", "HSE06": 1.73, "r²SCAN+rVV10": 1.74, "rev-vdW-DF2": 1.56}], "agreement": {"margin": 0.1, "all methods": {"on_each_member's_sign": {"agree": 4, "disagree": 0, "too_close_to_tell": 2}, "on_each_pair's_order": {"agree": 12, "disagree": 0, "too_close_to_tell": 3}}, "r²SCAN+rVV10 against HSE06": {"on_each_member's_sign": {"agree": 4, "disagree": 0, "too_close_to_tell": 2}, "on_each_pair's_order": {"agree": 14, "disagree": 0, "too_close_to_tell": 1}, "mean_difference": -0.187, "mean_absolute_difference_as_percent_of_the_mean_size": 31.4, "mean_absolute_difference_in_changes_between_members_as_percent_of_their_mean_size": 22.8}, "rev-vdW-DF2 against HSE06": {"on_each_member's_sign": {"agree": 5, "disagree": 0, "too_close_to_tell": 1}, "on_each_pair's_order": {"agree": 12, "disagree": 0, "too_close_to_tell": 3}, "mean_difference": -0.0317, "mean_absolute_difference_as_percent_of_the_mean_size": 33.3, "mean_absolute_difference_in_changes_between_members_as_percent_of_their_mean_size": 33.6}}}, {"quantity": "the (+1/0) level, in eV above the middle of each method's own gap", "methods_and_checks": ["Plane-wave DFT, of single defects or pairs in free-standing monolayers, in cells of 72 to 252 sites at Γ, with no spin–orbit coupling. Each charge's lowest shape and spin was searched for, and charged cells are corrected to a lone defect. HSE06, r²SCAN+rVV10 and rev-vdW-DF2 are relaxed on their own lattices. The screened hybrid, whose exact exchange follows the sheet's screening, is a single point on HSE06's structure. X_Y is X on a site of Y, v a vacancy, ad an adatom and i an interstitial. The levels missed their lab check, by about 15% of the gap against 12 that were measured on substrates, and ordered those no better than chance. HSE06's type of doping was right in 24 of 26 cases. No formation energy was checked against a measurement."], "members": [{"member": "Ba_ad in MoS₂", "note": "HSE06's gap is 2.22 eV. The defect overlaps its images, so this value depends on the cell's size. In r²SCAN+rVV10 it moves by +0.18 eV from Γ to the zone's boundary. In r²SCAN+rVV10, r²SCAN+rVV10 with spin–orbit coupling and r²SCAN+rVV10 in the large cell a carrier spreads over the cell, unlike in HSE06. At the charge +1, r²SCAN+rVV10 has another shape or spin than HSE06, and rev-vdW-DF2 starts from that. At the charge 0, r²SCAN+rVV10 has another shape or spin than HSE06, and rev-vdW-DF2 starts from that.", "HSE06": 0.56, "screened hybrid": 0.6, "r²SCAN+rVV10": 0.49, "rev-vdW-DF2": 0.44}, {"member": "Ba_ad in WS₂", "note": "HSE06's gap is 2.36 eV. The defect overlaps its images, so this value depends on the cell's size. In r²SCAN+rVV10 it moves by +0.17 eV from Γ to the zone's boundary. In r²SCAN+rVV10 and r²SCAN+rVV10 with spin–orbit coupling a carrier spreads over the cell, unlike in HSE06. At the charge 0, r²SCAN+rVV10 has another shape or spin than HSE06, and rev-vdW-DF2 starts from that.", "HSE06": 0.68, "screened hybrid": 0.67, "r²SCAN+rVV10": 0.57, "rev-vdW-DF2": 0.44}, {"member": "Ba_ad in WSe₂", "note": "HSE06's gap is 2.08 eV.", "HSE06": 0.44, "screened hybrid": 0.42, "r²SCAN+rVV10": 0.36, "rev-vdW-DF2": 0.24}, {"member": "Ba_ad in MoSe₂", "note": "HSE06's gap is 1.98 eV.", "HSE06": 0.37, "screened hybrid": 0.42, "r²SCAN+rVV10": 0.38, "rev-vdW-DF2": 0.41}, {"member": "Ba_ad in MoTe₂", "note": "HSE06's gap is 1.57 eV.", "HSE06": 0.15, "screened hybrid": 0.22, "r²SCAN+rVV10": 0.19, "rev-vdW-DF2": 0.18}, {"member": "Ba_ad in h-BN", "note": "HSE06's gap is 5.67 eV. At the charge 0, r²SCAN+rVV10 has another shape or spin than HSE06, and rev-vdW-DF2 starts from that.", "HSE06": 0.06, "screened hybrid": 0.5, "r²SCAN+rVV10": -0.05, "rev-vdW-DF2": -0.04}], "agreement": {"margin": 0.1, "all methods": {"on_each_member's_sign": {"agree": 5, "disagree": 0, "too_close_to_tell": 1}, "on_each_pair's_order": {"agree": 6, "disagree": 1, "too_close_to_tell": 8}}, "screened hybrid against HSE06": {"on_each_member's_sign": {"agree": 5, "disagree": 0, "too_close_to_tell": 1}, "on_each_pair's_order": {"agree": 9, "disagree": 0, "too_close_to_tell": 6}, "mean_difference": 0.095, "mean_absolute_difference_as_percent_of_the_mean_size": 27.9, "mean_absolute_difference_in_changes_between_members_as_percent_of_their_mean_size": 58.0}, "r²SCAN+rVV10 against HSE06": {"on_each_member's_sign": {"agree": 5, "disagree": 0, "too_close_to_tell": 1}, "on_each_pair's_order": {"agree": 12, "disagree": 0, "too_close_to_tell": 3}, "mean_difference": -0.0533, "mean_absolute_difference_as_percent_of_the_mean_size": 18.6, "mean_absolute_difference_in_changes_between_members_as_percent_of_their_mean_size": 25.5}, "rev-vdW-DF2 against HSE06": {"on_each_member's_sign": {"agree": 5, "disagree": 0, "too_close_to_tell": 1}, "on_each_pair's_order": {"agree": 9, "disagree": 0, "too_close_to_tell": 6}, "mean_difference": -0.0983, "mean_absolute_difference_as_percent_of_the_mean_size": 32.3, "mean_absolute_difference_in_changes_between_members_as_percent_of_their_mean_size": 48.0}}}, {"quantity": "the (0/-1) level, in eV above the middle of each method's own gap", "methods_and_checks": ["Plane-wave DFT, of single defects or pairs in free-standing monolayers, in cells of 72 to 252 sites at Γ, with no spin–orbit coupling. Each charge's lowest shape and spin was searched for, and charged cells are corrected to a lone defect. HSE06, r²SCAN+rVV10 and rev-vdW-DF2 are relaxed on their own lattices. The screened hybrid, whose exact exchange follows the sheet's screening, is a single point on HSE06's structure. X_Y is X on a site of Y, v a vacancy, ad an adatom and i an interstitial. The levels missed their lab check, by about 15% of the gap against 12 that were measured on substrates, and ordered those no better than chance. HSE06's type of doping was right in 24 of 26 cases. No formation energy was checked against a measurement."], "members": [{"member": "Ba_ad in MoS₂", "note": "No such level was found in or near the gap."}, {"member": "Ba_ad in WS₂", "note": "No such level was found in or near the gap."}, {"member": "Ba_ad in WSe₂", "note": "HSE06's gap is 2.08 eV. In HSE06, the screened hybrid, r²SCAN+rVV10, rev-vdW-DF2 and r²SCAN+rVV10 with spin–orbit coupling electrons reach far into the cell's vacuum, so that state may not be bound.", "HSE06": 1.31, "screened hybrid": 1.33, "r²SCAN+rVV10": 1.25, "rev-vdW-DF2": 1.04}, {"member": "Ba_ad in MoSe₂", "note": "HSE06's gap is 1.98 eV. In HSE06 and the screened hybrid the perfect sheet's own level for trapped electrons is deeper than this one or within 0.2 eV of it, so in this step the defect holds them little better, if at all. In HSE06, r²SCAN+rVV10 and r²SCAN+rVV10 with spin–orbit coupling electrons reach far into the cell's vacuum, so that state may not be bound. At the charge -1, r²SCAN+rVV10 has another shape or spin than HSE06, and rev-vdW-DF2 starts from that.", "HSE06": 1.25, "screened hybrid": 1.3, "r²SCAN+rVV10": 1.26, "rev-vdW-DF2": 1.04}, {"member": "Ba_ad in MoTe₂", "note": "HSE06's gap is 1.57 eV.", "HSE06": 0.61, "screened hybrid": 0.72, "r²SCAN+rVV10": 0.69, "rev-vdW-DF2": 0.83}, {"member": "Ba_ad in h-BN", "note": "HSE06's gap is 5.67 eV. In HSE06, the screened hybrid, r²SCAN+rVV10, rev-vdW-DF2 and r²SCAN+rVV10 with spin–orbit coupling electrons reach far into the cell's vacuum, so that state may not be bound. At the charge 0, r²SCAN+rVV10 has another shape or spin than HSE06, and rev-vdW-DF2 starts from that. At the charge -1, r²SCAN+rVV10 has another shape or spin than HSE06, and rev-vdW-DF2 starts from that.", "HSE06": 3.11, "screened hybrid": 3.28, "r²SCAN+rVV10": 2.67, "rev-vdW-DF2": 2.69}], "agreement": {"margin": 0.1, "all methods": {"on_each_member's_sign": {"agree": 4, "disagree": 0}, "on_each_pair's_order": {"agree": 5, "disagree": 0, "too_close_to_tell": 1}}, "screened hybrid against HSE06": {"on_each_member's_sign": {"agree": 4, "disagree": 0}, "on_each_pair's_order": {"agree": 5, "disagree": 0, "too_close_to_tell": 1}, "mean_difference": 0.0875, "mean_absolute_difference_as_percent_of_the_mean_size": 5.6, "mean_absolute_difference_in_changes_between_members_as_percent_of_their_mean_size": 6.7}, "r²SCAN+rVV10 against HSE06": {"on_each_member's_sign": {"agree": 4, "disagree": 0}, "on_each_pair's_order": {"agree": 5, "disagree": 0, "too_close_to_tell": 1}, "mean_difference": -0.103, "mean_absolute_difference_as_percent_of_the_mean_size": 9.4, "mean_absolute_difference_in_changes_between_members_as_percent_of_their_mean_size": 21.6}, "rev-vdW-DF2 against HSE06": {"on_each_member's_sign": {"agree": 4, "disagree": 0}, "on_each_pair's_order": {"agree": 5, "disagree": 0, "too_close_to_tell": 1}, "mean_difference": -0.17, "mean_absolute_difference_as_percent_of_the_mean_size": 17.8, "mean_absolute_difference_in_changes_between_members_as_percent_of_their_mean_size": 26.2}}}]}